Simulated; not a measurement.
{"formula": "As2S3", "space_group": "Pnma", "property": "electric field gradients and quadrupole couplings", "method": {"name": "r²SCAN+rVV10", "program": "dft", "known_error": "In our tests on 74 crystals, 83 quadrupole couplings of various elements lay typically 10% from the measured ones, and within 25% four times in five, though small ones can be far off."}, "notes": ["The gradients are for atoms at rest. Vzz is the tensor's principal value of largest size. A coupling is the size of eQVzz/h, for the isotope's tabulated quadrupole moment Q (Stone, IAEA, INDC(NDS)-0833, 2021). A site's number counts its element's sites in the structure's order.", "The remaining notes are on the crystal's structure and ground state.", "The gap in r²SCAN+rVV10 is typically 20 to 30% too narrow, by our tests."], "caution": "The crystal's structure or ground state is in some doubt; see the notes after the results.", "values": {"sites": {"As1": {"Vzz_1e21_V_per_m2": -14.9, "asymmetry": 0.09, "Vzz_axis": "at 47° to its shortest bond (to S)", "isotope": "75As", "quadrupole_coupling_size_MHz": 112, "highest_NQR_line_MHz": 56.2}, "As2": {"Vzz_1e21_V_per_m2": -16.1, "asymmetry": 0.14, "Vzz_axis": "towards a neighbouring S", "isotope": "75As", "quadrupole_coupling_size_MHz": 121, "highest_NQR_line_MHz": 60.8}, "S1": {"Vzz_1e21_V_per_m2": 11.2, "asymmetry": 0.5, "isotope": "33S", "quadrupole_coupling_size_MHz": 18.8, "highest_NQR_line_MHz": 9.79}, "S2": {"Vzz_1e21_V_per_m2": 8.8, "asymmetry": 0.31, "isotope": "33S", "quadrupole_coupling_size_MHz": 14.8, "highest_NQR_line_MHz": 7.5}, "S3": {"Vzz_1e21_V_per_m2": -19.4, "asymmetry": 0.44, "isotope": "33S", "quadrupole_coupling_size_MHz": 32.6, "highest_NQR_line_MHz": 16.8}}}, "structure": {"cell": {"a": 11.213, "b": 3.536, "c": 11.1}, "sites": [["As", "4c", 0.0513, 0.25, 0.1741], ["As", "4c", 0.369, 0.25, 0.9596], ["S", "4c", 0.054, 0.25, 0.6182], ["S", "4c", 0.2023, 0.25, 0.3127], ["S", "4c", 0.3685, 0.25, 0.5617]], "relaxed_in": "r²SCAN+rVV10", "starting_structure": "a calculated one from the Open Quantum Materials Database"}, "ground_state": {"method": "r²SCAN+rVV10", "program": "dft", "energy_above_hull_meV_per_atom": 46, "magnetic_order": "none"}, "notes_on_the_results": {"notes": ["By Löwdin's projections, As1's p orbital along the axis of Vzz holds 1.03 electrons, and the two across it 0.81 each on average; As2's p orbital along the axis of Vzz holds 0.96 electrons, and the two across it 0.84 each on average. These counts move charge from anions to cations, so they compare only between sites with like neighbours, and to about 0.03 electron. In our tests such counts followed large changes of a gradient, but not always those of about 10%.", "The remaining notes are on the crystal's structure and ground state.", "The crystal lies 46 meV per atom above another structure of this formula, a measured one (COD 9008211) in space group P2_1/c, whose strongest bonds, judged by their lengths, form layers."]}, "run_times": {"this_property": ["r²SCAN+rVV10 single point with electric field gradients (20 atoms, 96 k-points): 16 s on 16 vCPUs (AMD EPYC).", "r²SCAN+rVV10 single point (20 atoms, 96 k-points): 16 s on 16 vCPUs (AMD EPYC).", "Together these used 8.5 vCPU-minutes."]}}